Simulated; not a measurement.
{"fragment": "SiH2CH3", "formula": "SiCH5", "covered_by": "Cl*, 10 in the cell, or 6.3 a nm²", "face": "PtSi(011)", "about": "Part of a network of reactions for the thermal atomic layer deposition of PtSi on itself. The slab was cut from the crystal at rev-vdW-DF2's lattice (a = 5.657, b = 3.626, c = 5.967 Å), and is 8.2 Å thick, with its lowest 50% of atoms held and Si outermost. In rev-vdW-DF2 it had the lowest surface energy of 37 endings of 9 low-index faces that aren't polar, each in its smallest cell, at chemical potentials midway between those of the film's equilibria with its two neighbouring solids. In rev-vdW-DF2's tests of this slab with Cl, CO and an adatom, a finer k-mesh than the energies' moved an energy of adsorption by up to 0.02 eV (1.4%), and more held layers by 0.11 eV (9.7%), where the percentages are of those energies' mean size.", "method": "Plane-wave PAW DFT in our DFT code. rev-vdW-DF2 made the structures and vibrations, from starts that learned potentials proposed, and r²SCAN+rVV10, optB88-vdW and RPBE are single points on those structures. optB88-vdW is close kin to rev-vdW-DF2, so their agreement shows little. RPBE has no dispersion, so it binds large fragments too weakly, to the slab and to each other. A star marks what is adsorbed. Energies are electronic, with no zero-point energy unless they say so. PET-MAD ran with D3 dispersion. The slab is Pt48Si48, with its lowest 48 atoms held, in a cell of 1.58 nm² by 25 Å, with a dipole correction. Its k-mesh is 2×2 shifted for structures and 2×2 shifted for energies, which are extrapolated from a Gaussian smearing of 0.2 eV. Each energy had a search for lower electronic states. rev-vdW-DF2's also tested for a magnet, and the other methods have spin only where it found one. In a bond or a structure the slab's atoms are marked (s) and the layer's (l), and z is from the slab's highest atom under the layer alone. Atoms count as bonded within 1.22 times the sum of their covalent radii plus 0.1 Å, and hollows of different stacking aren't told apart. Wavenumbers are with the slab held still, so by the reduced mass the stretch of a bond to one of its atoms is too low, by up to about half where that atom is much the lighter. The layer is held still too, so the stretch of a heavy atom's bond to one of its light atoms can be several times too low. The layer's copies are spectators, and whatever the equation names is added to them. Every structure has that same count, which stay whole on the slab but are arranged anew, and its energy is taken against the layer alone, as its own search arranged it, which needn't be the lowest way. What is added can squeeze the spectators into the rest of a small cell, which can cost more than on a wide face at this coverage. Only a metal atom that is added, bare or in a complex, may bond to spectators, and not if one of its ligands is their like. Any other bond to one counts as another species, and so as another step. Whether such a layer would form, or last at a process's temperature, isn't tested here.", "the_layer_alone_in_rev-vdW-DF2": {"copies_by_their_bonds": {"Cl to 1 Si": 8, "Cl to 1 Pt and 1 Si": 2}}, "known_errors": ["Against 9 binding energies of H, O and small molecules on Ru, Rh and Ir, derived from measurements, the mean absolute error was 0.33 eV (29% of the mean size) in rev-vdW-DF2, 0.49 (43%) in r²SCAN+rVV10, 0.33 (29%) in optB88-vdW and 0.29 (25%) in RPBE. In rev-vdW-DF2, all of them were too strong. RPBE's error is mostly that of NH₃ and two alkanes, which it binds too weakly or not at all. In rev-vdW-DF2, 7 differences between them of over 0.2 eV (0.61 on average) were 25% off, and 100% had the right sign. So rev-vdW-DF2 missed our pass mark (0.2 eV and 25%, with differences under 50% off and 85% right in sign). Trends between faces are barely tested. No measured case had a halogen, a precursor or a large ligand, or was on Mo or a compound.", "That check is of clean faces. Among spectators only two values were checked, water's binding among O on Ru and CO's barrier to burning among O on Rh (with 0.44 of a layer, against the measured 0.5), and the mean absolute error was 0.18 eV (20% of the mean size) in rev-vdW-DF2, 0.33 (37%) in r²SCAN+rVV10, 0.18 (21%) in optB88-vdW and 0.27 (30%) in RPBE. These are too few for a pass.", "A lower arrangement may exist. A fragment that is no step's reactant has seldom had such a start.", "Of 161 random states and tops on covered faces, a search twice as long from another seed found one lower by over 0.1 eV for 29 (18%), by 1.12 eV at most, and only a higher one for 25. It found one for 1 of the 2 that had none.", "In 14 random cases with no spin in the narrower cells, VASP's r²SCAN+rVV10 gave the saddles' heights over their two ends within 0.008 eV of this program's on average (1.0% of their mean size), and 0.04 eV at worst."], "search": "The learned potential PET-MAD relaxed 120 starts, and then 64 changes to the lowest. Some were set aside, as it bonded to a spectator (13 starts); a spectator rose out of contact with the slab (4 starts). Another learned potential relaxed the lowest again. DFT relaxed 5 of the proposed structures.", "reaction": "CH4(g) + SiH4(g) → SiH2CH3* + 1.5 H2(g)", "its_energy_eV": {"covered": {"rev-vdW-DF2": 0.0, "r²SCAN+rVV10": -0.06, "optB88-vdW": -0.01, "RPBE": 1.17, "range": "1.23 eV, 397% of their mean size (0.06 eV without RPBE)", "signs": "differ, but only by RPBE's"}, "clean": {"rev-vdW-DF2": -0.77, "r²SCAN+rVV10": -0.92, "optB88-vdW": -0.8, "RPBE": -0.23}}, "rise_from_the_clean_face_eV": {"rev-vdW-DF2": 0.78, "r²SCAN+rVV10": 0.85, "optB88-vdW": 0.79, "RPBE": 1.4, "range": "0.62 eV, 65% of their mean size (0.07 eV without RPBE)", "signs": "agree"}, "in_rev-vdW-DF2": {"bonded": "Si to 1 Pt", "bonded_on_the_clean_face": "Si to 1 Si", "bonds_to_the_slab_Å": {"Si5–Pt(s)": [2.47]}, "own_bonds_Å": {"C1–H2": 1.1, "C1–H3": 1.1, "C1–H4": 1.1, "C1–Si5": 1.88, "Si5–H6": 1.49, "Si5–H7": 1.49}, "bader_charge_e": 0.41, "bader_charges_e": {"C1": -0.72, "H2": 0.02, "H3": 0.02, "H4": 0.02, "Si5": 2.37, "H6": -0.65, "H7": -0.65}, "work_function_eV": {"the_layer_alone": 5.53, "with_it": 5.46}, "wavenumbers_cm-1": "111 131 172 204 244 261 498 650 668 700 839 881 927 1232 1392 1406 2145 2186 2937 3017 3048", "to_the_nearest_spectators_Å": ["H4–Cl(l) 2.92", "H2–Cl(l) 3.16", "Si5–Cl(l) 3.34"], "structure_Å": "C1 0.00 0.00 2.14; H2 -1.09 0.13 2.17; H3 0.35 -0.23 3.16; H4 0.23 -0.87 1.51; Si5 0.87 1.57 1.59; H6 2.33 1.46 1.82; H7 0.35 2.69 2.43; Pt(s) 0.61 2.22 -0.78; Cl(l) -1.96 -2.79 1.31; Cl(l) -4.07 -0.45 1.29; Cl(l) 2.73 4.34 1.74"}, "notes_on_the_results": {"doubts": ["SiH2CH3*, with the layer, moves an atom of the slab by about 0.88 Å, so it doesn't simply lie on the face as that was cut."]}, "run_times": ["a search for a fragment's layers with the learned potential PET-MAD (120 atoms): 2,849 s on 16 vCPUs (AMD EPYC).", "anneals by molecular dynamics, and relaxations with a learned potential, and not DFT (106 atoms): 111 s on one shared H100.", "relaxations with a learned potential, and not DFT, 2 runs (106 to 113 atoms): 1 s each on one shared H100.", "rev-vdW-DF2 relaxation of a slab in our DFT code, 10 runs (106 to 113 atoms): 118 to 478 s each on 16 vCPUs (AMD EPYC, Intel Xeon).", "rev-vdW-DF2 single point on a slab in our DFT code, with a search for lower electronic states, 3 runs (106 to 113 atoms): 44 to 606 s each on 16 vCPUs (AMD EPYC, Intel Xeon).", "a search for a fragment's poses with the learned potential PET-MAD (103 atoms): 236 s on 16 vCPUs (Intel Xeon).", "a search for a fragment's poses among spectators with the learned potential PET-MAD (113 atoms): 688 s on 16 vCPUs (AMD EPYC).", "r²SCAN+rVV10 single point on a slab in our DFT code, with a search for lower electronic states, 2 runs (106 to 113 atoms): 267 to 293 s each on 16 vCPUs (AMD EPYC, Intel Xeon).", "optB88-vdW single point on a slab in our DFT code, with a search for lower electronic states, 2 runs (106 to 113 atoms): 69 to 279 s each on 16 vCPUs (AMD EPYC, Intel Xeon).", "RPBE single point on a slab in our DFT code, with a search for lower electronic states, 2 runs (106 to 113 atoms): 41 to 97 s each on 16 vCPUs (AMD EPYC, Intel Xeon).", "rev-vdW-DF2 force constants of an adsorbate by finite differences in our DFT code, 2 runs (113 atoms): 1,180 to 2,184 s each on 16 vCPUs (Intel Xeon)."]}